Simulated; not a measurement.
{"formula": "La3Pt4Al2", "space_group": "C2/m", "property": "electric field gradients and quadrupole couplings", "method": {"name": "r²SCAN", "program": "dft", "known_error": "These runs use's own PAW data, which differ from the ground state's."}, "notes": ["The gradients are for atoms at rest. Vzz is the tensor's principal value of largest size. A coupling is the size of eQVzz/h, for the isotope's tabulated quadrupole moment Q (Stone, IAEA, INDC(NDS)-0833, 2021). A site's number counts its element's sites in the structure's order.", "Spin–orbit coupling is left out, which can move the gradients at and beside Pt. In our tests it moved some heavy elements' by next to nothing, and Bi's in Bi₂Se₃ by over half."], "caution": "Some of these results are doubtful; see the notes after them.", "structure": {"cell": {"a": 10.785, "b": 4.285, "c": 8.863, "beta": 99.79}, "sites": [["La", "2a", 0, 0, 0], ["La", "4i", 0.383, 0, 0.6176], ["Pt", "4i", 0.0914, 0, 0.6402], ["Pt", "4i", 0.2842, 0, 0.9106], ["Al", "4i", 0.3164, 0, 0.2068]], "relaxed_in": "r²SCAN", "starting_structure": "a calculated one from the Alexandria database"}, "values": {"sites": {"La1": {"Vzz_1e21_V_per_m2": -15.4, "asymmetry": 0.76, "isotope": "139La", "quadrupole_coupling_size_MHz": 76.7, "highest_NQR_line_MHz": 15.4}, "La2": {"Vzz_1e21_V_per_m2": -8.92, "asymmetry": 0.83, "isotope": "139La", "quadrupole_coupling_size_MHz": 44.4, "highest_NQR_line_MHz": 8.82}, "Pt1": {"Vzz_1e21_V_per_m2": 29.3, "asymmetry": 0.76, "Vzz_axis": "at 87° to its shortest bond (to Al)"}, "Pt2": {"Vzz_1e21_V_per_m2": 21.1, "asymmetry": 0.32, "Vzz_axis": "at 79° to its shortest bond (to Al)"}, "Al": {"Vzz_1e21_V_per_m2": 3.09, "asymmetry": 0.17, "isotope": "27Al", "quadrupole_coupling_size_MHz": 10.9, "highest_NQR_line_MHz": 3.26}}}, "ground_state": {"method": "r²SCAN", "program": "dft", "energy_above_hull_meV_per_atom": 70, "magnetic_order": "none"}, "notes_on_the_results": {"notes": ["By Löwdin's projections in the DFT code, Pt1's d orbitals hold 9.01 electrons, and dxy + dx²−y² − (dxz + dyz)/2 − dz² is −0.05, with z along the axis of Vzz; Pt2's d orbitals hold 9.00 electrons, and dxy + dx²−y² − (dxz + dyz)/2 − dz² is −0.06, with z along the axis of Vzz. These counts move charge from anions to cations, so they compare only between sites with like neighbours, and to about 0.03 electron. A positive imbalance makes Vzz more positive, but uneven p orbitals, which aren't counted, often outweigh it.", "The gradient at Pt1 and Pt2 is what is left of large parts that cancel.", "At La1, La2 and Al, a coarser mesh of k-points may change the gradient by up to a quarter, or by 0.04 × 10²¹ V/m² where it is small.", "We haven't compared a gradient at Pt1 and Pt2 with measurement, so the known error doesn't cover it.", "Where the asymmetry is near 1, Vzz's sign and axis say little.", "The remaining notes are on the crystal's structure and ground state.", "Another structure of this formula, one from Alexandria in space group C2/m too but with its atoms arranged differently, lies 20 meV per atom below the crystal."]}, "run_times": {"this_property": ["r²SCAN single point with electric field gradients (9 atoms, 2,240 k-points): 98 s on 16 vCPUs (Intel Xeon).", "r²SCAN single point with electric field gradients on a coarser k-mesh as a check (9 atoms, 1,080 k-points): 2.0 min on 4 vCPUs (Intel Xeon).", "r²SCAN single point (9 atoms, 480 k-points): 26 s on 16 vCPUs (Intel Xeon).", "Together these used 41 vCPU-minutes."]}}